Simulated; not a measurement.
{"formula": "Ni2Cu", "space_group": "I4/mmm", "property": "magnetocrystalline anisotropy and orbital moments", "method": {"name": "r²SCAN with spin–orbit coupling, in the projected form, by second variation, summed by tetrahedra", "program": "dft", "known_error": "On 20 ferromagnetic metals in our tests, given their measured structures and orders, it had the measured easy direction for 16 and the anisotropy constant within a factor of two for 10, but another order can reverse its sign. r²SCAN has no unique form for spins that can tilt. On 60 random magnets with small cells, in the DFT code but with smearing, older PAW data and coarser k-meshes, the spin–orbit part in its multicollinear form, which we trust less, differed from the projected form's by a median of 21%, and had the other sign for 6. In the projected form, second variation came within 10% of self-consistent runs for 56 of the 58 of those that had both."}, "notes": ["The anisotropy is for 0 K, and includes the dipolar energy. We haven't tested the orbital moments against measurements.", "The remaining notes are on the crystal's structure and ground state.", "r²SCAN can give a metal moments that are too large, or that the real one lacks, and can choose the wrong order."], "caution": "The crystal's structure or ground state is in some doubt; see the notes after the results.", "values": {"anisotropy_constant_MJ_per_m3": -1.15, "anisotropy_energy_meV_per_magnetic_atom": -0.12, "easy_plane_at_right_angles_to": "c", "direction_is_clear_of_the_k_point_error": true, "orbital_moments_μB": {"spins along c": {"Ni": 0.047}, "spins along a": {"Ni": 0.055}}}, "structure": {"cell": {"a": 2.479, "c": 10.564}, "sites": [["Ni", "4e", 0, 0, 0.3289], ["Cu", "2a", 0, 0, 0]], "relaxed_in": "r²SCAN", "starting_structure": "a calculated one from the Alexandria database"}, "ground_state": {"method": "r²SCAN", "program": "dft", "energy_above_hull_meV_per_atom": 43, "magnetic_order": "antiferromagnetic"}, "notes_on_the_results": {"notes": ["In the calculated order, spins are parallel out to 3.51 Å, and opposed in all of the Ni–Ni pairs at 3.61 Å and in none at 4.26 Å. The real crystal's pattern can be another.", "Spin–orbit coupling is added to the collinear state by second variation. In r²SCAN the spin moments within atomic spheres are Ni ±0.73 μB.", "The spins lie in the plane at right angles to c. Along c they cost 0.116 meV per magnetic atom more, so K = −1.15 MJ/m³, to within about 0.05 from the k-points and how they are summed.", "In meV per magnetic atom, the energy along a less that along c is made of −0.099 from spin–orbit coupling in second variation with smearing, −0.005 from removing the smearing and −0.013 from the dipolar fields between the atoms (without a sample's shape). Half the change in each element's spin–orbit energy is Ni −0.095, Cu −0.002. That splits what two elements cause together equally between them, and would add up to the first part if second order were exact.", "Orbital moments are means over a site's atoms, projected on orthogonalised (Löwdin) atomic orbitals, in second variation, and positive where parallel to the atom's spin.", "The dipolar part is summed over the spin density of the run without spin–orbit coupling. It leaves out each atom's field on itself, taking an atom to be all the points that lie nearest to it. With touching spheres as the atoms, it would be −0.012 meV per magnetic atom, in place of −0.013.", "In its projected form, r²SCAN sees the spin density only along the direction that is being tested, so a tilt of the spins away from that direction has no exchange field.", "The finest k-mesh has 5,184 points. The directions' energies are summed on it by tetrahedra, which have no smearing but converge more slowly with the k-mesh. The density, the spin and orbital moments and the elements' shares have a Gaussian smearing of 0.1 eV. The PAW data and the cutoff, of 528 eV, are the defaults of the DFT code.", "The remaining notes are on the crystal's structure and ground state.", "Another structure of this formula, one from Alexandria in space group P-3m1, lies 6 meV per atom below the crystal."]}, "run_times": {"this_property": ["r²SCAN single point (6 atoms, 648 k-points, spin-polarised): 21 s on 4 vCPUs (Intel Xeon).", "NumPy and SciPy, dipolar sum over the spin density: 4 s on 4 vCPUs (Intel Xeon).", "r²SCAN single point with force-theorem magnetic anisotropy, continued from the converged state (6 atoms, 648 k-points, 5,184-point k-mesh for the non-self-consistent bands, spin-polarised): 2.7 min on 4 vCPUs (Intel Xeon).", "Together these used 12 vCPU-minutes."]}}